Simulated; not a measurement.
{"formula": "C10H8Cl2Fe", "space_group": "C2/c", "property": "electric field gradients and quadrupole couplings", "method": {"name": "r²SCAN+rVV10", "program": "dft", "known_error": "In our tests on 74 crystals, 83 quadrupole couplings of various elements lay typically 10% from the measured ones, and within 25% four times in five, though small ones can be far off."}, "notes": ["The gradients are for atoms at rest. Vzz is the tensor's principal value of largest size. A coupling is the size of eQVzz/h, for the isotope's tabulated quadrupole moment Q (Stone, IAEA, INDC(NDS)-0833, 2021). A site's number counts its element's sites in the structure's order.", "Our tests had no ²H. Where water or a CH₃, NH₃ or NH₄ group turns, a measured coupling is an average, and can be far smaller.", "The remaining notes are on the crystal's structure and ground state.", "In a crystal of molecules, the gap in r²SCAN+rVV10 was typically 35 to 45% narrower than by G₀W₀ in our tests."], "structure": {"cell": {"a": 13.301, "b": 7.305, "c": 9.571, "beta": 110.13}, "sites": [["Fe", "4e", 0, 0.2061, 0.25], ["C", "8f", 0.0926, 0.2542, 0.4652], ["C", "8f", 0.1033, 0.0688, 0.4254], ["C", "8f", 0.1243, 0.3665, 0.3658], ["C", "8f", 0.1409, 0.0688, 0.3024], ["C", "8f", 0.1536, 0.254, 0.2644], ["H", "8f", 0.0654, 0.3029, 0.5527], ["H", "8f", 0.0838, 0.0506, 0.9775], ["H", "8f", 0.1544, 0.0504, 0.7445], ["H", "8f", 0.1788, 0.3018, 0.175], ["Cl", "8f", 0.1329, 0.3979, 0.8734]], "relaxed_in": "r²SCAN+rVV10", "starting_structure": "a measured one from the Crystallography Open Database"}, "values": {"sites": {"Fe": {"Vzz_1e21_V_per_m2": 12.0, "asymmetry": 0.03}, "C1": {"Vzz_1e21_V_per_m2": 1.65, "asymmetry": 0.58}, "C2": {"Vzz_1e21_V_per_m2": 1.83, "asymmetry": 0.35}, "C3": {"Vzz_1e21_V_per_m2": 3.23, "asymmetry": 0.53}, "C4": {"Vzz_1e21_V_per_m2": 1.85, "asymmetry": 0.33}, "C5": {"Vzz_1e21_V_per_m2": 1.68, "asymmetry": 0.59}, "H1": {"Vzz_1e21_V_per_m2": 2.91, "asymmetry": 0.07, "isotope": "2H", "quadrupole_coupling_size_MHz": 0.201, "highest_NQR_line_MHz": 0.155}, "H2": {"Vzz_1e21_V_per_m2": 2.94, "asymmetry": 0.06, "isotope": "2H", "quadrupole_coupling_size_MHz": 0.203, "highest_NQR_line_MHz": 0.156}, "H3": {"Vzz_1e21_V_per_m2": 2.96, "asymmetry": 0.06, "isotope": "2H", "quadrupole_coupling_size_MHz": 0.205, "highest_NQR_line_MHz": 0.156}, "H4": {"Vzz_1e21_V_per_m2": 2.94, "asymmetry": 0.06, "isotope": "2H", "quadrupole_coupling_size_MHz": 0.203, "highest_NQR_line_MHz": 0.156}, "Cl": {"Vzz_1e21_V_per_m2": 35.4, "asymmetry": 0.04, "Vzz_axis": "towards a neighbouring C", "isotope": "35Cl", "quadrupole_coupling_size_MHz": 69.9, "highest_NQR_line_MHz": 34.9}}}, "ground_state": {"method": "r²SCAN+rVV10", "program": "dft", "energy_above_hull_meV_per_atom": 284, "magnetic_order": "none"}, "notes_on_the_results": {"notes": ["Among the atoms of Cl, Vzz lies along 2 different directions.", "By Löwdin's projections, Cl's p orbital along the axis of Vzz holds 1.27 electrons, and the two across it 1.94 each on average. These counts move charge from anions to cations, so they compare only between sites with like neighbours, and to about 0.03 electron. In our tests such counts followed large changes of a gradient, but not always those of about 10%."]}, "run_times": {"this_property": ["r²SCAN+rVV10 single point with electric field gradients (42 atoms, 100 k-points): 19 s on 16 vCPUs (AMD EPYC).", "r²SCAN+rVV10 single point (42 atoms, 100 k-points): 23 s on 16 vCPUs (AMD EPYC).", "Together these used 11 vCPU-minutes."]}}